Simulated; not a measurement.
{"formula": "Sc3Ru3Ge2P", "space_group": "P-62m", "property": "band gap", "method": {"name": "HSE06, without phonons or spin–orbit coupling", "program": "dft", "known_error": "In our tests HSE06 closed several narrow gaps, of up to 0.3 eV, and an optical one of 0.75 eV. A zero can also be false where the real crystal has a lower symmetry."}, "structure": {"cell": {"a": 6.858, "c": 3.465}, "sites": [["Sc", "3f", 0.3975, 0, 0], ["Ru", "3g", 0.7614, 0, 0.5], ["Ge", "2d", "1/3", "2/3", 0.5], ["P", "1a", 0, 0, 0]], "relaxed_in": "r²SCAN", "starting_structure": "a calculated one from the Open Quantum Materials Database"}, "values": {"band_gap_eV": 0.0}, "ground_state": {"method": "r²SCAN", "program": "dft", "energy_above_hull_meV_per_atom": 13, "band_gap_eV": 0.0, "magnetic_order": "none"}, "run_times": {"this_property": ["HSE06 single point with band energies (9 atoms, 128 k-points, bands at 6 k-points): 2.1 min on 16 vCPUs (AMD EPYC)."]}}